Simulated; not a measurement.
{"formula": "Y4CoBi", "space_group": "C2/c", "property": "magnetic ground state among collinear orders", "method": {"name": "r²SCAN", "program": "dft", "known_error": "On metals of V to Ni other than oxides and halides in our tests, it told rightly whether a magnet has a net moment or is an antiferromagnet in 82 of 96, made strong magnets' net moments 14% too large on average, and gave moments to 13 of 22 that have no magnetic order. Its competing phases and elements may have used any of our builds. Put on one zero, their energies agreed within 0.13 meV per atom in nine of ten, but about one magnetic run in fifty ended in another state."}, "notes": ["The moments are spins alone, and a site's is that within a sphere whose radius is about 0.4 of its atom's shortest bond.", "A label such as Y1 counts that element's sites, in the structure's order.", "The values with spin–orbit coupling rest on a further run, with no atom moved and the spins started along c. All the others leave it out.", "The polarisation is averaged over about 0.1 eV.", "Moments that are too large can reverse the polarisation's sign, as they do in iron.", "r²SCAN puts the magnetic metals Cr, Fe and Co too low in energy beside many of their compounds, so one that has been made can seem unstable, most of all where that element is among its competing phases.", "In our tests r²SCAN made most magnetic metals' net moments too large, a few by over half. A weak moment can be several times too large, and even a large one may not be real."], "caution": "Some of these results are doubtful; see the notes after them.", "structure": {"cell": {"a": 8.907, "b": 13.364, "c": 6.185, "beta": 114.28}, "sites": [["Y", "8f", 0.1081, 0.17, 0.0671], ["Y", "8f", 0.2265, 0.4283, 0.3482], ["Co", "4e", 0, 0, 0.25], ["Bi", "4e", 0, 0.6251, 0.25]], "relaxed_in": "r²SCAN", "starting_structure": "a calculated one from the Alexandria database"}, "values": {"magnetic_order": "ferrimagnetic", "kind_of_order_is_decided_in_this_method": true, "net_moment_μB_per_formula_unit": 0.01, "magnetisation_T": 0.001, "site_moments_μB": {"Y1": -0.08, "Y2": -0.15, "Co": 1.2, "Bi": -0.03}, "spin_polarisation_at_fermi_level_percent": 86, "with_spin_orbit": {"sizes_of_spin_moments_μB": {"Y": 0.11, "Co": 1.18}}, "without_it_on_the_same_k_points": {"sizes_of_spin_moments_μB": {"Y": 0.11, "Co": 1.18}}, "list_of_orders": [{"order": "parallel spins on Co", "energy_meV_per_magnetic_atom": 0}, {"order": "spins opposed in none of the Co–Co pairs at 3.09 Å and 1/4 at 7.92 Å", "energy_meV_per_magnetic_atom": 7.7}, {"order": "spins opposed in none of the Co–Co pairs at 3.09 Å and all at 7.92 Å", "energy_meV_per_magnetic_atom": 19.4}, {"order": "spins opposed in none of the Co–Co pairs at 3.09 Å and half at 7.92 Å", "energy_meV_per_magnetic_atom": 26}, {"order": "spins opposed in all of the Co–Co pairs at 3.09 Å and half at 7.92 Å", "energy_meV_per_magnetic_atom": 124}]}, "ground_state": {"method": "r²SCAN", "program": "dft", "energy_above_hull_meV_per_atom": 67}, "notes_on_the_results": {"notes": ["By their coarse meshes of k-points, the list's energies can be several meV off.", "The sites' moments are largely cancelled by an opposed spin that is spread over the other atoms and between them.", "This is the lowest state found from 11 collinear starts. The list's distances and energies, per Co, are from rougher runs with fewer k-points, on the structure relaxed from parallel spins. With the two compared states relaxed and with the full k-points, the best other state of short period whose large spins aren't parallel (spins opposed in none of the pairs at 3.09 Å and all at 7.92 Å) lies 19.8 meV per Co higher. An order that turns over less often, as with two layers up and two down, or unevenly, as with one spin in four, lies closer to parallel spins, at +16.2 meV per Co with the full k-points, but isn't counted as the best other state. The list leaves out further states, from +121 up.", "The spin of the negative moments has a gap of 0.11 eV, with the Fermi level within 0.05 eV of its lower edge."]}}